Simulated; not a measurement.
{"material": "amorphous Ta₀.₈Y₀.₂O₂.₃ on monolayer WS₂", "family": "amorphous insulators on monolayer channels", "design": {"channel": "WS2", "host": "Ta", "guest": "Y", "share": 0.2, "nitrogen": 0}, "what": "one periodic stack of amorphous Ta₀.₈Y₀.₂O₂.₃ and monolayer WS₂, with two interfaces", "formula": "Ta27W12Y7H8O82S24", "method": "A stack is periodic, with one perfect trigonal prismatic sheet of 12 formula units between the two faces of a film of the insulator. The film was melted and quenched alone by the learned potential PET-MAD, with every mass set to 25 u, and four hydrogens on each face, which extra anions balance (two H₂O in an oxide). Restraints kept it within 21 Å, the anions apart, and each hydrogen on an anion near its face. That potential, with D3's dispersion, laid the sheet on the film and set the stack's height. Then r²SCAN+rVV10 relaxed its atoms for up to about eight steps at Γ, and r²SCAN at one other k-point lined up the sheet and the film's middle by the potentials at their atoms. The insulator's edges are medians over 6 cells of the glass alone, which PET-MAD quenched and r²SCAN relaxed. They are from PBE0 with 1/ε∞ of exact exchange, in one snapshot of PET-MAD's zero-point and 300 K vibrations. The sheet is cut from the 2H crystal, as r²SCAN+rVV10 relaxes that. Its edges are the free sheet's in HSE06, each moved as spin–orbit coupling moves r²SCAN's. The code is our DFT code, but for the crystal, the spin–orbit shifts and the glass's ε∞, which are VASP's.", "check_against_measurements": {"summary": "This method failed its check, against 20 barriers for holes by photoemission on MoS₂ and WS₂ of one or more layers. A change of insulator was 1.31 eV off (root mean square), where 0.5 was allowed and predicting no change gives 1.28. The values were 1.0 eV off, and the worst, one each of TiO₂ and ZnO, 2.5 eV. Three changes of channel on silica were 0.95 eV off, against 0.57. Six conduction edges by internal photoemission were from 0.4 eV too low to 1.4 eV too high. These figures are from before hydrogen was tethered to the anions in the melt. The channel's gap, which the barrier for electrons subtracts, is unchecked, as are the density, the permittivity and the bonds.", "properties": {}}, "caveats": ["The barriers rest on the dipoles of the film's faces, which the potential and the assumed amount of hydrogen set, and the standard errors leave that out. The potential feels no long-range field, and nothing keeps a film unpolarised. So a stack's barriers are for the film's middle, between faces whose own can differ by 2 eV. An insulator that is grown on a sheet may meet it quite differently, and its screening of the sheet's gap isn't included.", "A stack has a gap if r²SCAN gives it over 0.3 eV at its one k-point. The others are averaged in, and the mean is unsound if they are the majority.", "By our own rule, a cell is partly crystallised if its cations' strongest Bragg peak is over half a perfect crystal's. Glassy ones have 0.15 to 0.4 of it, and some lie between.", "The hybrid's gaps of these glasses can miss those of real films by about 2 eV either way. Silica's is 9.9 eV against a measured 8.9 (Afanas'ev and Stesmans, 2000).", "The quick quench leaves defects in some films, such as molecules of water, or silicon with under four anions."], "this_stack": {"electron_barrier_ev": 1.024, "hole_barrier_ev": 2.457, "r2scan_gap_at_one_k_point_ev": 2.466}, "mean_of_all_stacks": {"electron_barrier_ev": 1.006, "hole_barrier_ev": 2.474, "percent_with_a_gap": 100.0}, "partly_crystallised": false, "strongest_bragg_peak_of_the_cations": 0.213, "closest_pair_across_without_hydrogen": {"atoms": "S–O", "angstrom": 3.01}, "hydrogens_on_no_anion": 0, "oxygens_with_two_or_more_hydrogens": 0, "quench_ps": 14.7, "structure_from_learned_potential": {"lattice_angstrom": [[10.97, 0.0, 0.0], [-5.485, 9.5, 0.0], [0.0, 0.0, 26.874]], "sites_fractional": [["W", 0.1663, 0.6767, 0.0646], ["S", 0.8333, 0.3437, 0.0061], ["S", 0.8341, 0.3447, 0.1219], ["W", 0.3339, 0.011, 0.0649], ["S", 0.0009, 0.6777, 0.0062], ["S", 0.9995, 0.6769, 0.1225], ["W", 0.1664, 0.1774, 0.0652], ["S", 0.8347, 0.8446, 0.0062], ["S", 0.8331, 0.8437, 0.1215], ["W", 0.3334, 0.5105, 0.0646], ["S", 0.0013, 0.1774, 0.0063], ["S", 0.9997, 0.1777, 0.1229], ["W", 0.5008, 0.8448, 0.0648], ["S", 0.1675, 0.5108, 0.0064], ["S", 0.167, 0.5107, 0.1226], ["W", 0.5003, 0.3441, 0.0649], ["S", 0.1677, 0.012, 0.0074], ["S", 0.1668, 0.0104, 0.123], ["W", 0.6665, 0.6773, 0.0639], ["S", 0.3328, 0.3428, 0.0072], ["S", 0.3342, 0.3449, 0.1231], ["W", 0.8339, 0.0119, 0.0644], ["S", 0.4996, 0.6785, 0.0068], ["S", 0.5009, 0.6775, 0.1224], ["W", 0.6667, 0.1772, 0.0645], ["S", 0.3335, 0.8442, 0.0068], ["S", 0.3332, 0.8437, 0.1228], ["W", 0.8336, 0.5111, 0.0641], ["S", 0.5003, 0.178, 0.007], ["S", 0.5002, 0.1775, 0.1226], ["W", 0.001, 0.8438, 0.0645], ["S", 0.666, 0.5098, 0.0061], ["S", 0.6675, 0.5126, 0.1219], ["W", 0.0005, 0.3436, 0.0643], ["S", 0.6666, 0.0109, 0.0064], ["S", 0.6671, 0.0115, 0.1227], ["O", 0.6673, 0.1497, 0.569], ["O", 0.0192, 0.8908, 0.7212], ["O", 0.2701, 0.529, 0.309], ["Y", 0.0957, 0.0202, 0.3808], ["O", 0.9624, 0.358, 0.3062], ["Ta", 0.3874, 0.3672, 0.868], ["O", 0.2709, 0.3556, 0.8092], ["O", 0.7014, 0.6996, 0.5824], ["O", 0.5879, 0.0217, 0.3794], ["O", 0.592, 0.41, 0.3604], ["Ta", 0.1086, 0.5365, 0.3032], ["O", 0.3362, 0.8022, 0.4128], ["O", 0.6535, 0.4053, 0.5925], ["O", 0.258, 0.8292, 0.8667], ["O", 0.9802, 0.1132, 0.3364], ["O", 0.4597, 0.6652, 0.6445], ["Y", 0.6608, 0.5322, 0.7624], ["Y", 0.4976, 0.0951, 0.7425], ["Y", 0.5548, 0.2255, 0.5236], ["O", 0.1185, 0.7331, 0.7652], ["O", 0.537, 0.4094, 0.4744], ["O", 0.9951, 0.9426, 0.517], ["O", 0.7161, 0.2271, 0.7622], ["Ta", 0.5307, 0.3375, 0.6558], ["O", 0.9516, 0.4835, 0.5796], ["O", 0.2553, 0.6661, 0.5913], ["Ta", 0.6456, 0.717, 0.6482], ["Ta", 0.8519, 0.1917, 0.738], ["Ta", 0.1487, 0.697, 0.4253], ["O", 0.1048, 0.6125, 0.2401], ["O", 0.2094, 0.9075, 0.5564], ["Ta", 0.1464, 0.2172, 0.6643], ["O", 0.4578, 0.3564, 0.2786], ["O", 0.0165, 0.0523, 0.8082], ["Y", 0.4414, 0.4926, 0.3343], ["O", 0.6432, 0.6894, 0.3247], ["Ta", 0.3434, 0.7585, 0.6558], ["O", 0.7695, 0.3832, 0.4885], ["O", 0.7958, 0.7569, 0.7915], ["O", 0.9902, 0.1184, 0.7064], ["O", 0.4332, 0.5229, 0.91], ["O", 0.4806, 0.7791, 0.5251], ["O", 0.185, 0.6843, 0.4971], ["O", 0.5484, 0.4377, 0.8316], ["O", 0.9626, 0.2858, 0.5097], ["Ta", 0.266, 0.7556, 0.8052], ["Ta", 0.3112, 0.5067, 0.7547], ["Ta", 0.629, 0.3604, 0.2826], ["Ta", 0.8817, 0.7685, 0.4662], ["O", 0.6772, 0.9067, 0.6084], ["O", 0.1516, 0.1797, 0.4465], ["O", 0.0979, 0.6459, 0.3554], ["O", 0.8428, 0.8171, 0.2375], ["O", 0.5028, 0.0427, 0.9039], ["O", 0.8593, 0.5668, 0.7283], ["Ta", 0.8457, 0.5648, 0.5821], ["O", 0.0646, 0.4937, 0.4335], ["O", 0.1172, 0.0536, 0.6236], ["O", 0.7827, 0.0022, 0.5128], ["Ta", 0.0662, 0.2269, 0.8333], ["O", 0.4994, 0.9233, 0.6858], ["O", 0.4986, 0.5958, 0.754], ["Ta", 0.6607, 0.8246, 0.5388], ["Ta", 0.0147, 0.7254, 0.7045], ["Ta", 0.3253, 0.8258, 0.5387], ["O", 0.5465, 0.2037, 0.4401], ["O", 0.2731, 0.6228, 0.7118], ["O", 0.9203, 0.6836, 0.6368], ["Ta", 0.8971, 0.3436, 0.4541], ["Ta", 0.6638, 0.4082, 0.4218], ["Y", 0.7962, 0.1684, 0.3479], ["O", 0.8845, 0.1749, 0.4273], ["O", 0.6475, 0.2131, 0.3032], ["O", 0.2602, 0.349, 0.713], ["O", 0.7567, 0.8353, 0.6986], ["Ta", 0.8813, 0.9182, 0.7571], ["O", 0.2972, 0.456, 0.5092], ["O", 0.7011, 0.7347, 0.486], ["O", 0.0977, 0.1886, 0.5408], ["O", 0.1748, 0.2512, 0.8901], ["O", 0.3097, 0.0377, 0.3814], ["O", 0.3648, 0.0888, 0.8076], ["O", 0.8993, 0.6711, 0.5229], ["O", 0.4257, 0.9809, 0.4915], ["Ta", 0.4433, 0.0131, 0.4151], ["O", 0.9141, 0.9426, 0.4333], ["O", 0.3579, 0.4195, 0.4076], ["O", 0.8019, 0.6066, 0.4243], ["O", 0.9111, 0.2119, 0.8698], ["O", 0.6591, 0.3534, 0.2133], ["O", 0.3332, 0.1903, 0.5244], ["Ta", 0.6287, 0.0554, 0.6276], ["O", 0.4061, 0.2253, 0.9003], ["O", 0.1549, 0.9847, 0.8962], ["O", 0.2654, 0.5858, 0.8133], ["O", 0.6259, 0.5441, 0.6712], ["O", 0.5375, 0.1658, 0.6549], ["Ta", 0.1611, 0.0512, 0.5567], ["O", 0.4318, 0.9172, 0.6], ["O", 0.3526, 0.2823, 0.6353], ["Ta", 0.3333, 0.3442, 0.4704], ["O", 0.1909, 0.7858, 0.6694], ["O", 0.777, 0.0197, 0.7695], ["O", 0.4321, 0.8901, 0.781], ["O", 0.0211, 0.3148, 0.7752], ["O", 0.0728, 0.8161, 0.435], ["O", 0.1008, 0.3268, 0.6289], ["O", 0.5217, 0.3162, 0.7253], ["O", 0.7908, 0.3428, 0.3942], ["O", 0.9639, 0.833, 0.337], ["Ta", 0.9701, 0.1095, 0.4848], ["Y", 0.1295, 0.4439, 0.5609], ["O", 0.7966, 0.5473, 0.2907], ["Ta", 0.8121, 0.7248, 0.2984], ["O", 0.7876, 0.1661, 0.6702], ["Ta", 0.34, 0.0369, 0.8729], ["H", 0.8279, 0.8192, 0.2021], ["H", 0.0294, 0.1736, 0.3087], ["H", 0.7272, 0.3323, 0.1992], ["H", 0.1779, 0.6728, 0.2173], ["H", 0.1401, 0.0622, 0.9048], ["H", 0.5077, 0.9581, 0.9071], ["H", 0.8268, 0.2103, 0.8589], ["H", 0.5229, 0.6078, 0.9078]]}, "structure_after_r2scan": {"lattice_angstrom": [[10.97, 0.0, 0.0], [-5.485, 9.5, 0.0], [0.0, 0.0, 26.874]], "sites_fractional": [["W", 0.167, 0.7062, 0.0648], ["S", 0.8339, 0.3726, 0.0066], ["S", 0.8356, 0.3737, 0.1227], ["W", 0.3339, 0.0399, 0.0654], ["S", 0.0008, 0.7069, 0.0063], ["S", 0.0006, 0.7058, 0.1235], ["W", 0.167, 0.2062, 0.0662], ["S", 0.8347, 0.8737, 0.0067], ["S", 0.8333, 0.8724, 0.1229], ["W", 0.3345, 0.5396, 0.065], ["S", 0.0015, 0.206, 0.0068], ["S", 0.0, 0.2067, 0.124], ["W", 0.5008, 0.8732, 0.0652], ["S", 0.1679, 0.5395, 0.0064], ["S", 0.1679, 0.54, 0.1232], ["W", 0.5006, 0.3725, 0.0655], ["S", 0.1673, 0.0411, 0.0077], ["S", 0.1671, 0.0389, 0.1242], ["W", 0.6668, 0.7058, 0.0647], ["S", 0.3327, 0.3708, 0.0076], ["S", 0.3347, 0.3737, 0.1241], ["W", 0.8341, 0.0404, 0.0653], ["S", 0.5005, 0.7069, 0.0066], ["S", 0.501, 0.7064, 0.1234], ["W", 0.6669, 0.2059, 0.0653], ["S", 0.3338, 0.8734, 0.0067], ["S", 0.3336, 0.8723, 0.1235], ["W", 0.8341, 0.5403, 0.0648], ["S", 0.501, 0.2063, 0.0072], ["S", 0.4998, 0.2053, 0.1237], ["W", 0.0012, 0.8728, 0.0652], ["S", 0.6664, 0.5386, 0.0065], ["S", 0.6677, 0.5405, 0.1234], ["W", 0.0015, 0.3728, 0.0649], ["S", 0.6679, 0.04, 0.0069], ["S", 0.667, 0.0396, 0.1238], ["O", 0.664, 0.137, 0.5675], ["O", 0.0201, 0.8869, 0.7214], ["O", 0.2654, 0.5181, 0.3083], ["Y", 0.0925, 0.0093, 0.3805], ["O", 0.9604, 0.345, 0.3089], ["Ta", 0.3917, 0.3654, 0.8678], ["O", 0.273, 0.3497, 0.8086], ["O", 0.7014, 0.6892, 0.5827], ["O", 0.5854, 0.012, 0.3807], ["O", 0.5894, 0.3985, 0.3608], ["Ta", 0.1032, 0.5243, 0.3035], ["O", 0.3343, 0.7903, 0.4138], ["O", 0.6529, 0.3967, 0.5923], ["O", 0.273, 0.8294, 0.8672], ["O", 0.9768, 0.0997, 0.336], ["O", 0.4586, 0.6575, 0.6451], ["Y", 0.6609, 0.528, 0.761], ["Y", 0.5023, 0.09, 0.7419], ["Y", 0.5518, 0.2166, 0.5238], ["O", 0.1186, 0.7305, 0.7671], ["O", 0.5345, 0.4006, 0.4744], ["O", 0.9924, 0.9318, 0.5171], ["O", 0.7221, 0.2247, 0.7603], ["Ta", 0.5293, 0.3291, 0.6551], ["O", 0.9491, 0.4753, 0.5793], ["O", 0.2522, 0.6582, 0.5921], ["Ta", 0.6444, 0.7094, 0.6484], ["Ta", 0.8572, 0.1879, 0.7363], ["Ta", 0.1465, 0.6858, 0.4255], ["O", 0.0916, 0.5993, 0.2414], ["O", 0.2097, 0.8995, 0.5561], ["Ta", 0.1462, 0.2106, 0.6627], ["O", 0.4544, 0.3426, 0.2793], ["O", 0.0183, 0.0465, 0.8076], ["Y", 0.4369, 0.4817, 0.3329], ["O", 0.6419, 0.6726, 0.3202], ["Ta", 0.3422, 0.7512, 0.6561], ["O", 0.7659, 0.3719, 0.4885], ["O", 0.7943, 0.7518, 0.7923], ["O", 0.9895, 0.1119, 0.705], ["O", 0.439, 0.5237, 0.9085], ["O", 0.4784, 0.7681, 0.5257], ["O", 0.1828, 0.6713, 0.4979], ["O", 0.5493, 0.4331, 0.8297], ["O", 0.96, 0.2756, 0.5097], ["Ta", 0.2694, 0.7519, 0.8056], ["Ta", 0.3071, 0.4971, 0.7539], ["Ta", 0.627, 0.3492, 0.2844], ["Ta", 0.8805, 0.7585, 0.4663], ["O", 0.6775, 0.8972, 0.6082], ["O", 0.1487, 0.1674, 0.4468], ["O", 0.0977, 0.6367, 0.3559], ["O", 0.8599, 0.7987, 0.2364], ["O", 0.5207, 0.0489, 0.9011], ["O", 0.8609, 0.5611, 0.7285], ["Ta", 0.8444, 0.5579, 0.5827], ["O", 0.0614, 0.482, 0.4335], ["O", 0.1143, 0.0438, 0.6236], ["O", 0.7806, 0.9908, 0.5132], ["Ta", 0.0695, 0.2222, 0.8326], ["O", 0.501, 0.9165, 0.6849], ["O", 0.4946, 0.5874, 0.7514], ["Ta", 0.6587, 0.8126, 0.5386], ["Ta", 0.0169, 0.7211, 0.706], ["Ta", 0.3234, 0.8157, 0.5388], ["O", 0.5401, 0.1929, 0.4406], ["O", 0.2661, 0.6109, 0.7107], ["O", 0.9224, 0.6759, 0.6374], ["Ta", 0.8939, 0.332, 0.454], ["Ta", 0.6615, 0.3979, 0.4223], ["Y", 0.7925, 0.1548, 0.3475], ["O", 0.8831, 0.1637, 0.4273], ["O", 0.6444, 0.1995, 0.3023], ["O", 0.2608, 0.3396, 0.7119], ["O", 0.7571, 0.8258, 0.6988], ["Ta", 0.881, 0.9123, 0.7576], ["O", 0.2948, 0.4469, 0.5081], ["O", 0.6987, 0.7234, 0.4857], ["O", 0.0943, 0.178, 0.541], ["O", 0.179, 0.2446, 0.8889], ["O", 0.3055, 0.0248, 0.3817], ["O", 0.3735, 0.0875, 0.8077], ["O", 0.8981, 0.6625, 0.5232], ["O", 0.4241, 0.9698, 0.4915], ["Ta", 0.4396, 0.0021, 0.4158], ["O", 0.9113, 0.9321, 0.4337], ["O", 0.3528, 0.4048, 0.4064], ["O", 0.801, 0.5954, 0.4246], ["O", 0.9126, 0.2062, 0.8672], ["O", 0.664, 0.359, 0.2149], ["O", 0.3292, 0.1797, 0.5229], ["Ta", 0.6291, 0.0468, 0.6268], ["O", 0.413, 0.2256, 0.9001], ["O", 0.1667, 0.9796, 0.8973], ["O", 0.2684, 0.5815, 0.8129], ["O", 0.6267, 0.5355, 0.6706], ["O", 0.5395, 0.159, 0.6538], ["Ta", 0.158, 0.0412, 0.5567], ["O", 0.4316, 0.9069, 0.5998], ["O", 0.3509, 0.2713, 0.6336], ["Ta", 0.3305, 0.3337, 0.4699], ["O", 0.1938, 0.7845, 0.6711], ["O", 0.7773, 0.015, 0.7676], ["O", 0.4325, 0.8823, 0.7784], ["O", 0.0285, 0.3116, 0.7731], ["O", 0.0715, 0.8051, 0.4363], ["O", 0.1025, 0.3229, 0.628], ["O", 0.5231, 0.3091, 0.7245], ["O", 0.7845, 0.3284, 0.3947], ["O", 0.9572, 0.8182, 0.3402], ["Ta", 0.9667, 0.0989, 0.4847], ["Y", 0.1285, 0.438, 0.5598], ["O", 0.8003, 0.5309, 0.2947], ["Ta", 0.8149, 0.7086, 0.2983], ["O", 0.7887, 0.1592, 0.6686], ["Ta", 0.3525, 0.0378, 0.8733], ["H", 0.8252, 0.8086, 0.2045], ["H", 0.0248, 0.1585, 0.3077], ["H", 0.744, 0.3568, 0.2009], ["H", 0.1438, 0.6179, 0.2109], ["H", 0.1473, 0.0553, 0.9039], ["H", 0.5276, 0.968, 0.9105], ["H", 0.8301, 0.214, 0.8619], ["H", 0.5245, 0.6122, 0.9039]]}, "definitions": "The barrier for holes is the channel's valence edge less the insulator's, and that for electrons is the insulator's conduction edge less the channel's. By our own rule, the glass's valence edge passes over one filled level for every 20 anions, which in oxides usually puts it 0.2 to 0.7 eV under the highest, and with nitrogen can put it further. Its conduction edge passes over up to as many empty levels that are spread over fewer than ten atoms.", "run_times": ["r²SCAN and HSE06 on the channel in our DFT code, 2 runs (3 to 12 atoms): 22 to 28 s each on 16 vCPUs (AMD EPYC, Intel Xeon).", "melt, quench and vibrations of the glass with PET-MAD, 6 runs (99 atoms): 1,159 to 2,492 s each on 4 vCPUs (AMD EPYC, Intel Xeon).", "r²SCAN relaxation of the glass in our DFT code, 6 runs (99 atoms): 208 to 518 s each on 16 vCPUs (AMD EPYC, Intel Xeon).", "levels of the glass in our DFT code, once with HSE06 and twice with dielectric-dependent PBE0, 6 runs (99 atoms): 199 to 825 s each on 16 vCPUs (AMD EPYC, Intel Xeon).", "melt and quench of the film with PET-MAD, 16 runs (124 atoms): 1,203 to 2,579 s each on 4 vCPUs (AMD EPYC, Intel Xeon).", "relaxation of the sheet on the film with PET-MAD and D3, 16 runs (160 atoms): 367 to 577 s each on 4 vCPUs (AMD EPYC, Intel Xeon).", "r²SCAN+rVV10 relaxation of the stack in our DFT code, 16 runs (160 atoms): 64 to 126 s each on 16 vCPUs (AMD EPYC, Intel Xeon)."]}